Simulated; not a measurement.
{"formula": "BaSrPd2As4", "space_group": "Amm2", "property": "Bader charges", "method": {"name": "r²SCAN, with Bader's analysis of the density", "program": "our DFT code", "known_error": "In our tests on over 100 crystals, our DFT code's and VASP's mean charges of an element differed by 0.01 e in the median, and by about 0.3 e at most, in perchlorates, where our DFT code's match a calculation with all the electrons."}, "notes": ["Sites are numbered by element in the order of the structure's list, and are given only where an element's atoms differ by 0.05 e or more.", "A Bader charge is not an oxidation state: in a salt it's usually smaller, and in an alloy it also counts how the atoms share the space.", "Our own script averages the atoms' charges, and gives any maximum of the density on a bond between two like atoms of a non-metal or metalloid to those atoms.", "Electrons between the atoms, as in an electride, count as an atom's unless the density has a maximum there."], "structure": {"cell": {"a": 4.622, "b": 4.623, "c": 17.142}, "sites": [["Ba", "2a", 0, 0, 0], ["Sr", "2b", 0.5, 0, 0.2124], ["Pd", "2a", 0, 0, 0.7896], ["Pd", "2b", 0.5, 0, 0.4186], ["As", "2a", 0, 0, 0.3548], ["As", "2a", 0, 0, 0.6436], ["As", "2b", 0.5, 0, 0.5705], ["As", "2b", 0.5, 0, 0.8517]], "relaxed_in": "r²SCAN", "starting_structure": "a calculated one from the Open Quantum Materials Database"}, "values": {"mean_charges_e": {"Ba": 1.3, "Sr": 1.45, "Pd": -0.36, "As": -0.51}, "charges_of_unlike_sites_e": {"As1": -0.31, "As2": -0.69, "As3": -0.73, "As4": -0.31}, "mean_basin_volumes_Å3": {"Ba": 25.4, "Sr": 19.4, "Pd": 19.9, "As": 24.6}}, "ground_state": {"method": "r²SCAN", "program": "our DFT code", "energy_above_hull_meV_per_atom": 8, "magnetic_order": "none"}, "run_times": {"this_property": ["Our DFT code, r²SCAN single point with Bader charges (8 atoms, 512 k-points): 65 s on 4 vCPUs (AMD EPYC)."]}}